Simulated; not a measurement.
{"material": "amorphous SiO₂/largely crystalline HfO₂ with an oxide layer of 75% Ca and 25% In", "family": "dipole layers between amorphous silica and largely crystalline hafnia", "design": {"dopant": "In", "codopant": "Ca", "share": 75}, "added_cations_1e14_per_cm2": {"Ca": 5.44, "In": 1.81}, "method": "Learned potentials made this structure. NEP89 quenched the two films, and PET-MAD relaxed them, and then, with every mass set to 25 u, melted the middle of the stack at 5000 K, held it at 3200 K for 4.5 ps, cooled it to 1400 K in 9 ps and then to 100 K, and relaxed it. r²SCAN at 500 eV (PAW, Γ point, dipole correction) then relaxed it for up to 12 steps, towards 0.12 eV/Å. Atoms tagged 0 stayed where the potentials put them, and those tagged 2 moved as one body. The undoped stacks' and crystalline oxides' values were calculated beforehand in the DFT code, with the same PAW files. A threshold shift is the vacuum step of a blank, which is the same stack with a layer of HfO₂, less this stack's.", "check_against_measurements": "This method missed its check: for six elements, differences between mean shifts were 0.32 V off, where 0.25 was allowed and predicting no change gives 0.44. That supports a large change's direction, and not its size. The other quantities are unchecked. No measured shift was compared for Ca. No measured shift was compared for In.", "limits": "There is no silicon channel, gate metal or fixed charge, and the layer was put at the interface by hand. The potentials have no explicit long-range electrostatics. PET-MAD's energies favour large dipoles more than r²SCAN's do, so it probably exaggerates differences between layers. The slab's free faces can set its gap. The melt's height is fixed by an assumed volume for each oxide, which the added thickness mostly repeats.", "note": "This is one small glass. Its step scatters from glass to glass by 0.6 to 1.2 V, depending on the layer, so only the mean of many is a prediction. A state's shares are as the DFT code divides it among the atoms, and another division would give other shares.", "zero_of_the_shifts": "The blank only adds HfO₂ to HfO₂, which should shift nothing, yet its vacuum step lies 0.26 ± 0.05 V from that of the stack with no layer, for an unknown cause. So the zero of these shifts is unsure by about that much, and those from the blank were mostly more negative than the measured ones.", "threshold_shift_of_all_cells_V": {"mean": -0.703, "standard_error": 0.071, "cells": 127, "mean_from_the_stack_with_no_layer": -0.442}, "r2SCAN": {"vacuum_step_hafnia_less_silica_eV": -0.701, "slab_gap_eV": 3.562, "highest_filled_state_shares": {"O": 0.94, "Si": 0.0, "Hf": 0.05, "Ca": 0.01, "In": 0.0}, "lowest_empty_state_shares": {"O": 0.54, "Si": 0.04, "Hf": 0.06, "Ca": 0.06, "In": 0.3}, "threshold_shift_V": -0.818, "largest_force_left_eV_per_angstrom": 0.085, "dopants": {"Ca": {"effective_coordination_number": 5.12, "oxygen_bond_angstrom": 2.345, "share_of_its_oxygens_on_Si": 0.71, "share_of_its_oxygens_on_Hf": 0.43}, "In": {"effective_coordination_number": 4.54, "oxygen_bond_angstrom": 2.116, "share_of_its_oxygens_on_Si": 0.62, "share_of_its_oxygens_on_Hf": 0.25}}, "Si_O_Si_bridges": 40, "oxygens_on_one_Si": 16, "O_O_bonds": 0}, "structure_from_the_learned_potentials": {"cell_angstrom": [10.5, 10.5, 29.0], "elements": "O Si O Si O O O Si O O Si Si O O Si Si O Si O Si O O O O O O Si O O Si Si O Si O O O O O O O O O Si O Si Si Si Si O O O O O O O O Si Si O O O O Si Si O O Si O O O O Si O O Hf O Hf O O O O O O O Hf Hf O Hf O O O O O O O O O O O Hf O Hf O O O Hf Hf O Hf O Hf O O O O Hf O O O O O Hf Hf Hf O Hf O Hf O O O O O Hf Hf O Hf Hf Hf O Hf O Hf O O O O O Ca O Ca O Ca O In In O Ca Ca O Ca", "tags": "10011010111001110001011000111001110010000001100101111000100010110011111012112111111111122212211122222221211122212221212122211111222121122221112211111111111111111", "positions_angstrom": [[6.082, 1.253, 12.238], [8.084, 5.656, 6.788], [2.458, 1.23, 7.984], [1.268, 0.852, 12.49], [3.992, 6.05, 10.112], [4.621, 7.228, 5.693], [2.454, 2.955, 10.044], [8.967, 0.831, 7.372], [3.589, 6.987, 12.684], [5.762, 8.063, 10.665], [2.82, 3.307, 11.563], [7.81, 8.662, 6.99], [7.625, 8.585, 8.623], [8.475, 7.336, 10.631], [3.035, 6.249, 11.411], [6.488, 9.089, 9.741], [8.011, 5.58, 8.417], [2.859, 3.557, 5.955], [8.404, 7.239, 6.461], [9.946, 4.383, 14.787], [5.014, 1.647, 7.431], [7.538, 9.906, 10.782], [9.224, 3.821, 13.317], [6.356, 9.006, 6.358], [0.539, 3.223, 8.153], [4.599, 8.04, 8.157], [5.83, 2.605, 11.4], [8.929, 4.958, 10.908], [5.145, 6.879, 15.292], [5.016, 5.669, 6.107], [3.93, 6.607, 8.583], [7.124, 3.473, 11.863], [1.229, 7.389, 9.391], [2.376, 4.816, 11.866], [9.648, 1.973, 6.424], [4.716, 5.544, 7.685], [0.973, 0.775, 10.829], [10.43, 6.488, 9.141], [6.643, 5.344, 6.023], [5.637, 10.237, 8.946], [2.336, 6.854, 8.341], [2.965, 3.714, 7.567], [6.07, 1.26, 8.578], [7.368, 5.746, 13.226], [4.101, 7.798, 16.034], [10.417, 3.417, 6.634], [4.815, 8.59, 6.627], [8.502, 8.737, 11.421], [9.85, 0.458, 8.667], [9.925, 9.456, 11.142], [4.783, 1.432, 14.561], [10.378, 0.939, 13.314], [1.721, 7.153, 10.936], [3.967, 4.629, 5.36], [7.546, 1.38, 7.931], [0.984, 8.976, 9.232], [6.013, 0.665, 13.795], [3.644, 0.997, 6.842], [3.87, 9.921, 6.412], [9.304, 4.615, 6.403], [4.435, 3.285, 11.768], [1.226, 3.705, 5.652], [8.936, 6.087, 9.711], [8.176, 4.667, 12.351], [8.76, 9.914, 6.585], [3.258, 1.998, 5.596], [0.174, 10.205, 9.881], [7.572, 0.899, 14.252], [5.972, 2.276, 9.834], [2.252, 10.17, 13.029], [8.189, 8.53, 12.968], [2.073, 2.758, 8.519], [3.168, 2.711, 18.094], [3.246, 9.101, 21.818], [8.554, 3.613, 17.89], [8.474, 7.464, 19.931], [1.494, 7.987, 22.103], [1.483, 5.256, 20.017], [0.779, 3.685, 15.28], [6.785, 2.46, 17.895], [2.357, 0.688, 15.877], [10.191, 7.91, 17.94], [8.485, 2.514, 19.851], [9.928, 5.018, 18.5], [3.125, 1.283, 19.527], [3.112, 6.432, 19.374], [6.783, 10.284, 18.011], [10.245, 0.074, 23.206], [8.493, 4.172, 23.632], [4.992, 4.171, 23.64], [4.681, 9.366, 16.305], [8.496, 1.366, 23.581], [1.496, 9.426, 23.63], [4.702, 0.039, 19.452], [7.042, 4.964, 18.248], [3.713, 7.598, 17.643], [10.244, 9.101, 21.817], [8.493, 9.423, 23.632], [4.994, 6.614, 23.583], [3.246, 5.321, 23.208], [10.241, 1.324, 21.622], [3.246, 0.07, 23.209], [1.491, 6.615, 23.575], [9.726, 0.073, 17.282], [1.49, 1.367, 23.579], [10.27, 1.072, 19.302], [10.404, 6.704, 19.518], [5.405, 9.679, 13.695], [6.744, 0.072, 23.209], [3.247, 3.852, 21.817], [8.493, 2.736, 22.106], [8.648, 10.392, 19.647], [6.74, 3.852, 21.819], [3.246, 1.324, 21.626], [4.995, 9.422, 23.636], [1.312, 3.962, 18.519], [6.739, 6.575, 21.626], [1.414, 2.502, 20.024], [6.742, 9.103, 21.816], [5.089, 2.472, 19.958], [10.244, 6.574, 21.622], [8.493, 7.987, 22.106], [6.743, 5.32, 23.21], [3.525, 10.269, 14.691], [4.828, 5.275, 19.466], [8.479, 9.006, 18.015], [4.975, 7.78, 19.953], [5.213, 9.06, 18.256], [1.497, 4.173, 23.632], [3.246, 6.575, 21.625], [4.998, 1.365, 23.585], [10.329, 2.557, 17.921], [8.496, 6.612, 23.576], [5.113, 3.705, 18.182], [6.583, 6.447, 19.531], [10.245, 3.85, 21.817], [4.994, 7.984, 22.107], [1.496, 2.736, 22.105], [10.245, 5.321, 23.205], [8.103, 8.829, 15.975], [6.83, 1.172, 19.477], [6.738, 7.722, 18.024], [4.993, 2.734, 22.109], [6.743, 1.326, 21.625], [10.204, 5.98, 14.43], [4.874, 3.966, 16.29], [1.568, 0.135, 18.986], [1.6, 7.787, 19.94], [6.463, 5.115, 15.385], [2.556, 5.29, 17.774], [5.763, 7.611, 12.868], [0.094, 8.94, 14.809], [2.918, 2.895, 15.616], [8.686, 4.207, 15.9], [9.284, 0.028, 15.164], [8.994, 7.569, 14.663], [2.127, 2.269, 12.594], [1.236, 9.364, 16.954], [1.524, 7.884, 13.404], [2.78, 8.281, 15.211], [8.538, 1.502, 12.255]]}, "structure_after_r2SCAN": {"cell_angstrom": [10.5, 10.5, 29.0], "elements": "O Si O Si O O O Si O O Si Si O O Si Si O Si O Si O O O O O O Si O O Si Si O Si O O O O O O O O O Si O Si Si Si Si O O O O O O O O Si Si O O O O Si Si O O Si O O O O Si O O Hf O Hf O O O O O O O Hf Hf O Hf O O O O O O O O O O O Hf O Hf O O O Hf Hf O Hf O Hf O O O O Hf O O O O O Hf Hf Hf O Hf O Hf O O O O O Hf Hf O Hf Hf Hf O Hf O Hf O O O O O Ca O Ca O Ca O In In O Ca Ca O Ca", "tags": "10011010111001110001011000111001110010000001100101111000100010110011111012112111111111122212211122222221211122212221212122211111222121122221112211111111111111111", "positions_angstrom": [[6.134, 1.274, 12.118], [8.084, 5.656, 6.788], [2.458, 1.23, 7.984], [1.246, 0.822, 12.421], [3.995, 5.988, 10.08], [4.621, 7.228, 5.693], [2.467, 2.932, 10.038], [8.967, 0.831, 7.372], [3.615, 6.973, 12.602], [5.773, 8.025, 10.609], [2.828, 3.283, 11.555], [7.81, 8.662, 6.99], [7.625, 8.585, 8.623], [8.475, 7.313, 10.62], [3.045, 6.202, 11.374], [6.489, 9.089, 9.73], [8.011, 5.58, 8.417], [2.859, 3.557, 5.955], [8.404, 7.239, 6.461], [10.031, 4.278, 14.659], [5.014, 1.647, 7.431], [7.553, 9.902, 10.744], [9.357, 3.703, 13.16], [6.356, 9.006, 6.358], [0.539, 3.223, 8.153], [4.599, 8.04, 8.157], [5.85, 2.651, 11.353], [8.992, 4.927, 10.853], [5.059, 6.729, 14.985], [5.016, 5.669, 6.107], [3.93, 6.607, 8.583], [7.115, 3.549, 11.848], [1.225, 7.389, 9.374], [2.365, 4.787, 11.857], [9.648, 1.973, 6.424], [4.716, 5.544, 7.685], [0.914, 0.829, 10.774], [10.43, 6.488, 9.141], [6.643, 5.344, 6.023], [5.637, 10.237, 8.946], [2.336, 6.854, 8.341], [2.965, 3.714, 7.567], [6.07, 1.26, 8.578], [7.598, 5.763, 13.23], [4.002, 7.632, 15.714], [10.417, 3.417, 6.634], [4.815, 8.59, 6.627], [8.507, 8.731, 11.386], [9.85, 0.458, 8.667], [9.944, 9.426, 11.122], [4.754, 1.317, 14.381], [10.376, 0.906, 13.264], [1.725, 7.099, 10.896], [3.967, 4.629, 5.36], [7.546, 1.38, 7.931], [0.984, 8.976, 9.232], [6.005, 0.59, 13.629], [3.644, 0.997, 6.842], [3.87, 9.921, 6.412], [9.304, 4.615, 6.403], [4.441, 3.286, 11.756], [1.226, 3.705, 5.652], [8.945, 6.08, 9.693], [8.285, 4.632, 12.305], [8.76, 9.914, 6.585], [3.258, 1.998, 5.596], [0.164, 10.204, 9.866], [7.548, 0.816, 14.127], [5.978, 2.336, 9.783], [2.215, 10.087, 12.803], [8.174, 8.524, 12.915], [2.073, 2.758, 8.519], [3.134, 2.516, 17.649], [3.178, 8.908, 21.397], [8.487, 3.367, 17.562], [8.405, 7.272, 19.51], [1.426, 7.794, 21.682], [1.421, 5.025, 19.514], [0.816, 3.62, 15.343], [6.71, 2.227, 17.5], [2.338, 0.546, 15.612], [10.115, 7.63, 17.523], [8.405, 2.327, 19.467], [9.84, 4.775, 18.121], [3.043, 1.11, 19.109], [3.029, 6.205, 18.962], [6.738, 10.036, 17.672], [10.177, -0.119, 22.785], [8.425, 3.978, 23.211], [4.924, 3.978, 23.218], [4.65, 9.174, 15.973], [8.428, 1.173, 23.16], [1.428, 9.232, 23.209], [4.636, -0.129, 19.053], [6.96, 4.754, 17.83], [3.601, 7.448, 17.307], [10.176, 8.908, 21.396], [8.425, 9.23, 23.211], [4.926, 6.421, 23.161], [3.178, 5.128, 22.787], [10.173, 1.131, 21.2], [3.178, -0.122, 22.788], [1.423, 6.422, 23.154], [9.69, -0.191, 17.035], [1.422, 1.174, 23.157], [10.206, 0.85, 18.923], [10.347, 6.457, 19.11], [5.392, 9.624, 13.419], [6.676, -0.121, 22.787], [3.179, 3.658, 21.396], [8.424, 2.543, 21.685], [8.564, 10.196, 19.332], [6.672, 3.659, 21.398], [3.178, 1.132, 21.205], [4.927, 9.229, 23.214], [1.239, 3.75, 17.957], [6.671, 6.382, 21.205], [1.345, 2.334, 19.565], [6.674, 8.91, 21.395], [5.012, 2.286, 19.557], [10.176, 6.381, 21.201], [8.425, 7.794, 21.685], [6.675, 5.127, 22.789], [3.501, 10.136, 14.441], [4.76, 5.073, 19.064], [8.414, 8.75, 17.742], [4.919, 7.574, 19.563], [5.149, 8.86, 17.912], [1.429, 3.98, 23.211], [3.177, 6.382, 21.203], [4.93, 1.172, 23.163], [10.211, 2.296, 17.505], [8.428, 6.42, 23.155], [5.054, 3.499, 17.796], [6.495, 6.226, 19.136], [10.177, 3.656, 21.396], [4.926, 7.791, 21.686], [1.428, 2.543, 21.684], [10.177, 5.128, 22.784], [8.034, 8.588, 15.716], [6.748, 0.957, 19.089], [6.642, 7.475, 17.628], [4.925, 2.541, 21.688], [6.675, 1.133, 21.203], [10.35, 5.839, 14.243], [4.897, 3.842, 15.913], [1.514, -0.078, 18.641], [1.524, 7.57, 19.514], [6.522, 5.145, 15.375], [2.549, 5.091, 17.318], [5.799, 7.536, 12.785], [0.043, 8.777, 14.575], [2.989, 2.769, 15.246], [8.686, 4.1, 15.624], [9.204, -0.195, 14.946], [8.999, 7.33, 14.461], [2.138, 2.232, 12.583], [1.198, 9.12, 16.669], [1.426, 7.787, 13.188], [2.692, 8.165, 14.934], [8.567, 1.531, 12.202]]}, "run_times": ["melt and quench of 2 cells with the learned potential PET-MAD, 64 runs (161 atoms): 2,178 to 7,550 s each on 4 vCPUs (AMD EPYC, Intel Xeon).", "r²SCAN relaxation, 127 runs (161 atoms): 115 to 838 s each on 16 vCPUs (AMD EPYC, Intel Xeon).", "HSE06 single point, 4 runs (161 atoms): 594 to 730 s each on 16 vCPUs (AMD EPYC)."]}